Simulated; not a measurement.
{"formula": "MgTi2O5", "space_group": "Cmcm", "property": "the thermal expansion, the Grüneisen parameter, and the volume and bulk modulus when warm", "method": {"name": "quasi-harmonic phonons, starting from the crystal as relaxed in r²SCAN", "program": "The DFT code; the learned potential PET-OMAD; the learned potential PET-MAD; the learned potential PET-OMat", "settings": {"functional": "PBEsol", "axes": false}, "run_in": "PBEsol", "by_quantity": ["bulk modulus: PBEsol, Reuss's bound at 300 K, on the crystal relaxed again in that", "Grüneisen parameter: PBEsol, quasi-harmonic to first order, at 300 K, on the crystal relaxed again in that", "heat capacity: PBEsol, quasi-harmonic to first order, at constant pressure, with the electrons' part, if any, at 300 K, on the crystal relaxed again in that", "linear thermal expansion: PBEsol, quasi-harmonic to first order, at 300 K, on the crystal relaxed again in that; a mean over directions", "mean linear thermal expansion: PBEsol, quasi-harmonic to first order, on the crystal relaxed again in that; a mean over directions"], "in_general": "Phonons at a few wavevectors are calculated with the crystal pulled and pushed, after relaxing it in the chosen functional. Grüneisen's relation gives the expansion, at the volume of 0 K. Further anharmonicity and magnetic disorder are left out. For 50 simple crystals at 300 K, PBEsol and r²SCAN were typically 5–10% off measurement, and one time in ten a quarter off (Adachi, 2009; Corruccini and Gniewek, 1961; others). The DFT code gives the forces and stresses. Our own scripts take the compliance and the phonons by finite differences, and sum over the modes. Learned potentials, on structures that they relaxed, usually guide the choice of wavevectors and swelling.", "caveats": ["Learned potentials only chose its wavevectors and screened its stability.", "This first-order formula was chosen here over the full quasi-harmonic one because it matched measured expansions better, and this crystal may have been among those compared.", "Real samples have Mg and Ti partly exchanged. This is the fully ordered structure."]}, "caution": "Some of these results are doubtful; see the notes after them.", "structure": {"cell": {"a": 3.728, "b": 9.724, "c": 10.015}, "sites": [["Mg", "4c", 0, 0.196, 0.25], ["Ti", "8f", 0, 0.1328, 0.5672], ["O", "4c", 0, 0.7833, 0.25], ["O", "8f", 0, 0.0465, 0.113], ["O", "8f", 0, 0.3137, 0.0623]], "relaxed_in": "r²SCAN", "starting_structure": "a calculated one from the Materials Project"}, "values": {"mean_linear_thermal_expansion_at_300_K_by_PBEsol_in_10⁻⁶/K": 7.4, "mean_linear_thermal_expansion_from_300_to_1000_K_by_PBEsol_in_10⁻⁶/K": 9.1, "mean_Grüneisen_parameter_at_300_K_by_PBEsol": 1.35, "thermal_pressure_coefficient_at_300_K_by_PBEsol_in_MPa/K": 3.66, "Reuss_bulk_modulus_at_300_K_by_PBEsol_in_GPa": "163.0 (and 169.7 at 0 K without vibrations)", "heat_capacity_at_constant_pressure_at_300_K_by_PBEsol_in_J/(K·mol_of_atoms)": 18.8, "volume_at_300_K_with_vibrations_by_PBEsol_in_Å³_per_atom": "11.43 (and 11.30 without them)", "mean_linear_thermal_expansion_at_300_K_in_the_full_quasi-harmonic_approximation_by_PBEsol_in_10⁻⁶/K": 7.7, "share_of_the_positive_part_of_the_expansion_at_300_K_that_modes_with_a_negative_Grüneisen_parameter_cancel_by_PBEsol_in_%": 5}, "notes_on_the_results": {"notes": ["Thermal expansion, quasi-harmonic to first order, in the DFT code with PBEsol, after relaxing the crystal again in that method, to 11.30 Å³ per atom. The phonons are frozen waves at 2 special wavevectors, in supercells of up to 64 atoms, with the crystal pulled and pushed by up to 0.8%. As a check, a set that samples the zone more coarsely (2 special wavevectors, in supercells of up to 32 atoms) gives a mean coefficient of 7.4 × 10⁻⁶/K and a mean Grüneisen parameter of 1.35. Both sets were chosen by the learned potentials PET-OMAD and PET-MAD, which give 7.3 and 7.8 × 10⁻⁶/K for the mean coefficient, on structures that the potentials relaxed and DFT didn't.", "At 300 K the mean linear coefficient is 7.4 × 10⁻⁶/K. The mean coefficient is 2.2 at 100 K, 5.6 at 200 K, 8.4 at 400 K, 8.9 at 500 K, 9.4 at 700 K, 9.7 at 1000 K and 9.8 at 1300 K, and averages 9.1 from 300 to 1000 K. The modes and the stiffness are kept as at 0 K, so a real crystal's coefficient usually rises further when hot.", "At 300 K the coefficient is the mean Grüneisen parameter, 1.35, times the heat capacity, 2.71 J/(K cm³), over three times the bulk modulus, 164.9 GPa by Reuss's bound, all at the volume that zero-point motion gives at 0 K. The first two multiply to the thermal pressure coefficient, by which the pressure rises at fixed volume: 3.66 MPa/K. The full quasi-harmonic approximation, which lets the crystal soften as it swells and here, as a simplification, takes each frequency as a straight line in the strain, gives 7.7 × 10⁻⁶/K, and in insulators tends to overshoot.", "The lowest third of the modes, at 187 cm⁻¹ on average and with 45% of their kinetic energy on O, have a Grüneisen parameter of 1.09, and add 2.5 × 10⁻⁶/K to the mean coefficient. For the middle third (363 cm⁻¹, 61% on O) those are 1.65 and 3.2, and for the highest (605 cm⁻¹, 82% on O) 1.37 and 1.8. In the coarser set of wavevectors the parameters differ from these by up to 0.02, and the frequencies by up to 1%. Modes with a negative Grüneisen parameter cancel 5% of what the rest adds. In the coarser set that share is 5%.", "Zero-point motion changes the static crystal's volume by +0.84%, and warming to 300 K by a further +0.34%, which makes 11.43 Å³ per atom. That takes the bulk modulus from the static crystal's 169.7 GPa to 163.0. The heat capacity at 300 K is 18.6 J/(K·mol of atoms) at constant volume, and 18.8 at constant pressure.", "The calculated modes' frequencies follow, in cm⁻¹ at the volume of 0 K, with each one's Grüneisen parameter under an even pressure in brackets. At q = (0, 1/2, 0), which stands for 50.0% of the zone: 62 (−0.80), 75 (1.30), 118 (−0.01), 133 (2.35), 143 (1.27), 144 (1.32), 149 (0.87), 167 (0.85), 173 (−0.55), 186 (2.43), 191 (−0.62), 225 (1.02), 226 (3.57), 236 (1.00), 242 (2.96), 252 (0.79), 267 (2.00), 272 (−0.60), 277 (1.49), 281 (−0.40), 303 (1.97), 309 (2.00), 320 (1.72), 347 (2.10), 353 (2.31), 358 (1.56), 392 (1.21), 407 (3.32), 408 (1.73), 423 (1.20), 428 (1.45), 448 (3.09), 450 (0.98), 455 (0.86), 468 (2.45), 482 (0.97), 487 (0.91), 536 (2.08), 549 (1.31), 578 (0.96), 586 (1.84), 597 (1.30), 605 (1.13), 608 (1.73), 732 (1.12), 781 (1.12), 787 (0.94), 872 (0.91). At q = (1/2, 0, 0), which stands for 50.0% of the zone: 134 (2.20), 137 (−0.08), 150 (2.40), 160 (3.11), 163 (0.19), 167 (−0.65), 181 (−0.88), 185 (−0.34), 214 (0.17), 219 (2.57), 227 (1.53), 252 (2.76), 263 (1.26), 264 (1.86), 279 (2.40), 293 (2.08), 314 (1.34), 330 (2.32), 332 (1.72), 333 (2.17), 352 (2.22), 354 (1.22), 361 (1.13), 367 (1.78), 385 (0.88), 389 (2.20), 393 (1.05), 395 (1.19), 414 (1.11), 415 (1.09), 419 (1.93), 439 (1.87), 446 (1.47), 453 (1.46), 461 (1.06), 475 (0.89), 478 (1.81), 509 (1.01), 538 (1.35), 549 (1.19), 628 (1.59), 671 (1.47), 712 (1.32), 739 (1.37), 768 (1.20), 776 (1.15), 779 (1.05), 791 (1.06). Here q is in the reciprocal axes of the conventional cell.", "In DFT the crystal is stable at the wavevectors that were calculated, near the volume that zero-point motion gives it, and hasn't been tested elsewhere. It is stable throughout the zone in the learned potentials PET-OMAD, PET-MAD and PET-OMat, on structures that the potentials relaxed and DFT didn't. Left out are defects, melting and other changes of phase, and any anharmonicity beyond the modes' shift with strain."]}, "run_times": {"this_calculation": ["PBEsol single point, 44 runs: from 3 s (16 atoms, 48 k-points) to 61 s (32 atoms, 40 k-points) on 4 vCPUs (Intel Xeon), summing to 17 min.", "PBEsol single point, 56 runs: from 6 s (32 atoms, 48 k-points) to 70 s (64 atoms, 20 k-points) on 16 vCPUs, summing to 24 min.", "PBEsol relaxation (16 atoms, 48 k-points, 7 steps): 44 s on 4 vCPUs (Intel Xeon).", "The learned potential PET-OMAD, relaxation, and quasi-harmonic phonons in supercells (16-atom unit cell): 83 s on 4 vCPUs (AMD EPYC).", "The learned potential PET-MAD, relaxation, and quasi-harmonic phonons in supercells (16-atom unit cell): 2.0 min on 4 vCPUs (AMD EPYC).", "The learned potential PET-OMat, relaxation, and quasi-harmonic phonons in supercells (16-atom unit cell): 85 s on 4 vCPUs (AMD EPYC).", "Together these used 7.8 vCPU-hours."]}}